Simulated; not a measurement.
{"formula": "Bi14Mo5O36", "space_group": "C2", "property": "band gap under pressure", "method": {"name": "r²SCAN, from cells of slightly less and more volume with the shape and atoms relaxed, at 0 K", "program": "dft", "known_error": "In our tests of r²SCAN on nine mostly stiff crystals without moments, the gap's dE/d ln V was on average 1.0 eV from the measured one and its dE/dP 7 meV per GPa, though a soft crystal's error per GPa can be many times that."}, "notes": ["The slopes leave out spin–orbit coupling, which can change them."], "caution": "Some of these results are doubtful; see the notes after them.", "structure": {"cell": {"a": 34.482, "b": 5.665, "c": 8.664, "beta": 99.48}, "sites": [["Bi", "4c", 0.0263, 0, 0.327], ["Bi", "4c", 0.0518, 0.5, 0.6067], ["Bi", "4c", 0.1049, 0.4772, 0.2676], ["Bi", "4c", 0.1301, 0.9735, 0.557], ["Bi", "4c", 0.1805, 0.0077, 0.2252], ["Bi", "4c", 0.2101, 0.5616, 0.5322], ["Bi", "4c", 0.2414, 0.0032, 0.8111], ["Mo", "2a", 0, 0.4906, 0], ["Mo", "4c", 0.0813, 0.9862, 0.94], ["Mo", "4c", 0.1611, 0.5157, 0.9007], ["O", "2b", 0, 0.2136, 0.5], ["O", "2b", 0, 0.7106, 0.5], ["O", "4c", 0.0137, 0.3199, 0.8451], ["O", "4c", 0.0393, 0.6707, 0.0896], ["O", "4c", 0.0451, 0.8552, 0.7942], ["O", "4c", 0.0683, 0.1389, 0.1049], ["O", "4c", 0.0733, 0.2666, 0.4287], ["O", "4c", 0.0764, 0.7555, 0.4466], ["O", "4c", 0.1052, 0.1895, 0.8351], ["O", "4c", 0.1181, 0.7768, 0.0165], ["O", "4c", 0.1282, 0.6139, 0.7291], ["O", "4c", 0.1497, 0.2128, 0.3777], ["O", "4c", 0.1525, 0.7272, 0.3924], ["O", "4c", 0.1559, 0.3711, 0.0839], ["O", "4c", 0.1918, 0.3157, 0.819], ["O", "4c", 0.195, 0.7467, 0.9577], ["O", "4c", 0.198, 0.9095, 0.6251], ["O", "4c", 0.2317, 0.7313, 0.3422], ["O", "4c", 0.2329, 0.2142, 0.3064]], "relaxed_in": "r²SCAN", "starting_structure": "a calculated one from the Materials Project"}, "values": {"gap_slope_with_pressure_meV_per_GPa": null, "gap_slope_with_log_volume_eV": null, "least_direct_gap_slope_with_log_volume_eV": null, "hydrostatic_bulk_modulus_GPa": 71.9}, "ground_state": {"method": "r²SCAN", "program": "dft", "energy_above_hull_meV_per_atom": 1, "band_gap_eV": 2.85, "band_gap_with_spin_orbit_eV": 2.75, "magnetic_order": "none"}, "notes_on_the_results": {"notes": ["With 2% less and more volume (steps of 0.02 in ln V), and the shape and atoms relaxed, the pressure changes by +1.56 and −1.32 GPa, which is a bulk modulus of 71.9 GPa. Each 1% of volume changes a by 0.33%, b by 0.37% and c by 0.32%, and the angles too.", "The r²SCAN gap changes by −105 meV when squeezed and by +71 meV when stretched. Those make no single slope. The squeezed side alone gives a dE/d ln V of 5.27 eV and the stretched side 3.53, and neither counts as a result.", "The least direct gap changes by −105 meV when squeezed and by +72 meV when stretched. Those make no single slope. The squeezed side alone gives a dE/d ln V of 5.25 eV and the stretched side 3.61, and neither counts as a result.", "The remaining notes are on the crystal's structure and ground state.", "Without spin–orbit coupling, a wide gap in r²SCAN of an oxide of Bi is typically within about 10% of the measured edge of absorption."]}, "run_times": {"this_property": ["r²SCAN relaxation in a fixed cell, 7 runs (55 atoms, 60 k-points): from 79 s (1 step) to 6.2 min (11 steps) on 16 vCPUs (AMD EPYC), summing to 34 min.", "r²SCAN single point with band energies, 3 runs (55 atoms, 15 k-points): from 55 s to 71 s (both of those: bands at 39 k-points) on 16 vCPUs (AMD EPYC), summing to 3.1 min.", "Together these used 10 vCPU-hours."]}}